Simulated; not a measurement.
{"formula": "Sr5Pd2Bi5", "space_group": "C2/m", "property": "orbital make-up of the electronic states", "method": {"name": "r²SCAN+rVV10, with Löwdin's projections of the states", "program": "our DFT code", "known_error": "In our tests on 61 crystals, our DFT code and VASP agreed within 0.05 eV on a centre and 1 point on a share nine times in ten, but another choice of orbitals often changes a share by 10 to 60% of itself, and typically moves a centre by 0.1 eV, or by 0.3 for an early metal's d and 0.7 for a metal's p."}, "notes": ["Our DFT code projects the states on free atoms' orbitals, made orthogonal by Löwdin's method, and our own script averages over energy, so counts and shares are approximate.", "A shell's centre is the mean energy of the middle 80% of its filled states, over all its element's atoms, and its marks are the means around their 10% and 90% points. Its count includes its share of the bonds, so a formally empty shell has one too.", "Energies are from the Fermi level, and states are counted down to −12 eV, or −17 for Bi 6s and Bi 6p. A shell may have gaps between its marks, so its centre is a mean and needn't be a level. Weight in a distant band can pull a mark far out, and the centre too.", "Densities of states are of both spins, and are converged to about 5%, except beside narrow peaks and in dips. Those at the Fermi level are averaged over about 0.1 eV, so beside a steep edge they take in its tail.", "The rest of the states lies in shells that aren't named, such as most elements' outer s, or in no orbital, as between the atoms. Most metals' empty p shells aren't projected on, so their neighbours' counts and shares take in part of that weight.", "The empty d shell of Sr is projected on for the shares, and not for the counts.", "The d shell of Sr is wide enough to take in part of the neighbours' states, so its weight at the Fermi level can be too high.", "These states are calculated without spin–orbit coupling, which would split Bi 6p."], "values": {"filled_shells": {"Pd 4d": {"electrons_per_atom": 9.6, "centre_eV": -2.49, "lower_mark_eV": -3.4, "upper_mark_eV": -1.2}, "Bi 6s": {"electrons_per_atom": 1.8, "centre_eV": -10.6, "lower_mark_eV": -11.6, "upper_mark_eV": -8.2}, "Bi 6p": {"electrons_per_atom": 4.2, "centre_eV": -2.04, "lower_mark_eV": -3.7, "upper_mark_eV": -0.6}}, "states_at_the_fermi_level_per_eV_per_atom": 0.25, "mean_states_per_eV_per_atom_in_ranges_from_the_fermi_level": {"−1.5 to 0 eV": 0.71, "−0.3 to 0 eV": 0.3, "0 to 0.3 eV": 0.18, "0 to 1.5 eV": 0.29}, "shares_at_the_fermi_level_percent": {"Bi 6p": 49, "Sr 4d": 24, "Pd 4d": 21, "Bi 6s": 2, "the rest": 4}, "states_at_the_fermi_level_per_eV_per_atom_of_its_element": {"Sr 4d": 0.14, "Pd 4d": 0.31, "Bi 6s": 0.01, "Bi 6p": 0.3}}, "structure": {"cell": {"a": 17.159, "b": 4.721, "c": 12.4, "beta": 131.03}, "sites": [["Sr", "2a", 0, 0, 0], ["Sr", "4i", 0.1189, 0, 0.4233], ["Sr", "4i", 0.1985, 0, 0.825], ["Pd", "4i", 0.3601, 0, 0.7483], ["Bi", "2d", 0, 0.5, 0.5], ["Bi", "4i", 0.247, 0, 0.3061], ["Bi", "4i", 0.4451, 0, 0.1689]], "relaxed_in": "r²SCAN+rVV10", "starting_structure": "a calculated one from the Alexandria database"}, "ground_state": {"method": "r²SCAN+rVV10", "program": "our DFT code", "energy_above_hull_meV_per_atom": 6, "magnetic_order": "none"}, "notes_on_the_results": {"notes": ["Within 1.5 eV of the Fermi level the density of states, per eV and atom and averaged over about 0.1 eV, is highest (1.10) at −0.70 eV. Within 1.5 eV of the Fermi level it is lowest (0.12) at +0.35 eV."]}, "run_times": {"this_property": ["Our DFT code, r²SCAN+rVV10 single point with density of states, 2 runs (12 atoms, 8×8×8 k-mesh, 15×15×15 k-mesh for the density of states): 8.2 to 9.8 min each on 16 vCPUs (AMD EPYC).", "Of these, the runs added for the analysis of the shells (methods run: r²SCAN+rVV10) used 2.2 vCPU-hours.", "Of these, the runs added for the analysis of the Fermi level (methods run: r²SCAN+rVV10) used 2.6 vCPU-hours.", "A calculation may also rest on runs that weren't added for it."]}}